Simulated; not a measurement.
{"step": "BHCl2* → BCl2* + H*", "face": "W(110)", "about": "Part of a network of reactions for the thermal atomic layer deposition of W on itself. The slab was cut from the crystal at rev-vdW-DF2's lattice (a = 3.172 Å), and is 6.7 Å thick, with its lowest 50% of atoms held. In rev-vdW-DF2's tests of this slab with Cl, CO and an adatom, a finer k-mesh than the energies' moved an energy of adsorption by up to 0.04 eV (2.1%), a wider cell (where the site was the same) by 0.010 eV (0.5%), and more held layers by 0.02 eV (0.8%), where the percentages are of those energies' mean size.", "method": "Plane-wave PAW DFT in our DFT code. rev-vdW-DF2 made the structures and vibrations, from starts that learned potentials proposed, and r²SCAN+rVV10, optB88-vdW and RPBE are single points on those structures. optB88-vdW is close kin to rev-vdW-DF2, so their agreement shows little, and RPBE has no dispersion, so it binds large fragments too weakly. A star marks what is adsorbed. Each fragment is alone in its cell on a clean face, where a film that grows is crowded and rough. Energies are electronic, with no zero-point energy unless they say so. The slab is W64, with its lowest 32 atoms held, in a cell of 1.14 nm² by 22.5 Å, with a dipole correction. Its k-mesh is 3×3 for structures and 3×3 for energies, which are extrapolated from a Gaussian smearing of 0.2 eV. Each energy had a search for lower electronic states. rev-vdW-DF2's also tested for a magnet, and the other methods have spin only where it found one. Wavenumbers are with the slab held still, so by the reduced mass the stretch of a bond to one of its atoms is too low, by up to about half where that atom is much the lighter. Reactants and products are each at their lowest found, and apart, from runs that aren't among those timed here. Free molecules and solids were relaxed in rev-vdW-DF2 too, in cells and meshes of their own, and each method has one cutoff for them and the slab. Atoms count as bonded within 1.22 times the sum of their covalent radii plus 0.1 Å, and hollows of different stacking aren't told apart.", "search": "The learned potential PET-MAD began 18 scans and 40 guesses with the bonds half made, and refined the lowest, which it also tried at 24 other places. Another learned potential climbed from 32 copies of the lowest tops. DFT tried 2 of the lowest paths, and a lower one may exist. Moves between sites and conformers are taken to be faster than the step. One calculator jumped between all these structures, which is the likely cause of any warning on its trajectory's energy.", "known_errors": ["Against 15 barriers of small molecules on Ru, Rh, Ir and NiAl, derived from measurements (three are those of functionals that match molecular beams, one of them RPBE), the mean absolute error was 0.41 eV (46% of the mean size) in rev-vdW-DF2, 0.50 (55%) in r²SCAN+rVV10, 0.35 (39%) in optB88-vdW and 0.16 (18%) in RPBE. On average rev-vdW-DF2 put the 7 from the gas 0.56 eV (77%) too low, the 5 splittings on the surface 0.29 eV (31%) too low and the 3 recombinations 0.28 eV (22%) too high. In rev-vdW-DF2, 29 differences between them of over 0.2 eV (0.87 on average) were 58% off, and 86% had the right sign. So rev-vdW-DF2 missed our pass mark (0.2 eV and 25%, with differences under 50% off and 85% right in sign). RPBE met it. Trends between faces are barely tested. No measured case had a halogen, a precursor or a large ligand, or was on Mo or a silicide.", "A random 162 steps were searched again on PET-MAD alone, about three times as hard and from another seed. In rev-vdW-DF2 its top was over 0.1 eV lower (about 14% of a typical barrier) in 24, and that much higher in 11. Only 10 of the lower ones were converged saddles that lead to the products, and those were at most 0.5 eV lower.", "As a test of the program alone, VASP made r²SCAN+rVV10 single points on the same structures for 1099 steps of smaller fragments without spin. Its barriers differed from our DFT code's by a mean 0.004 eV (0.6% of their mean size), and by at most 0.03."], "outcome": "The top is a saddle that was converged on DFT's forces, with a negative curvature along its mode. DFT relaxations from its two sides gave the structures before and after it. Those could stop at 0.05 eV/Å, so either may be a shelf and no true minimum.", "top_above_the_reactants_eV": {"rev-vdW-DF2": 0.49, "r²SCAN+rVV10": 0.47, "optB88-vdW": 0.53, "RPBE": 0.51, "range": "0.06 eV, 12% of their mean size (0.06 eV without RPBE)"}, "top_above_the_free_molecule_eV": {"rev-vdW-DF2": -1.98, "r²SCAN+rVV10": -2.32, "optB88-vdW": -1.8, "RPBE": -0.98, "range": "1.34 eV, 76% of their mean size (0.52 eV without RPBE)", "signs": "agree"}, "reaction_energy_eV": {"rev-vdW-DF2": 0.09, "r²SCAN+rVV10": 0.0, "optB88-vdW": 0.13, "RPBE": 0.12, "range": "0.13 eV, of values near zero (0.13 eV without RPBE)", "signs": "too near zero to tell"}, "rates": {"about": "By transition-state theory, at kT/h over the highest in free energy of the top and the two sides, with no tunnelling, diffusion or count of equivalent paths. Where two fragments meet, a constant is per site, and is to be multiplied by both coverages. The adsorbate's atoms vibrate harmonically on a rigid slab, with imaginary modes and those under 50 cm⁻¹ raised to that, which understates the entropy of what is loosely bound.", "°C": [200, 300, 400], "forward": {"rev-vdW-DF2_zero_point_change_to_the_top_eV": -0.12, "rev-vdW-DF2_prefactor_over_the_top_at_300_°C_per_s": "2.5e+13", "log10_rate_constant_per_s": {"rev-vdW-DF2": [9.3, 10.1, 10.7], "r²SCAN+rVV10": [9.6, 10.3, 10.9], "optB88-vdW": [8.8, 9.7, 10.4], "RPBE": [9.0, 9.9, 10.5], "range": [0.8, 0.6, 0.5], "range_without_RPBE": [0.8, 0.6, 0.5]}}, "backward": {"rev-vdW-DF2_zero_point_change_to_the_top_eV": -0.03, "rev-vdW-DF2_prefactor_over_the_top_at_300_°C_per_s": "1.4e+13", "log10_rate_constant_per_s": {"rev-vdW-DF2": [9.2, 9.9, 10.4], "r²SCAN+rVV10": [8.5, 9.4, 10.0], "optB88-vdW": [9.2, 9.9, 10.4], "RPBE": [9.3, 10.0, 10.5], "range": [0.8, 0.6, 0.5], "range_without_RPBE": [0.7, 0.5, 0.4]}}, "from_the_gas": {"about": "Of an ideal gas that is trapped at every collision, and then either leaves or takes this step, on 15 sites a nm².", "collisions_per_site_and_s_at_10_Pa": [8900.0, 8100.0, 7400.0], "log10_chance_per_collision": {"rev-vdW-DF2": [0.0, 0.0, 0.0], "r²SCAN+rVV10": [0.0, 0.0, 0.0], "optB88-vdW": [0.0, 0.0, 0.0], "RPBE": [0.0, 0.0, 0.0], "range": [0.0, 0.0, 0.0], "range_without_RPBE": [0.0, 0.0, 0.0]}}}, "in_rev-vdW-DF2": {"apart": {"BHCl2*": "Cl to 1 W (×2); B to 3 W; H to 1 W", "BCl2*": "Cl to 2 W; B to 3 W; Cl to 1 W", "H*": "H to 3 W"}, "along_the_path": {"before": {"eV_against_the_top_on_the_structures_mesh": -0.48, "parting_B2–H3_Å": 1.28, "bonded": "Cl to 1 W (×2); B to 3 W; H to 1 W"}, "top": {"eV_against_the_top_on_the_structures_mesh": 0.0, "parting_B2–H3_Å": 1.9, "bonded": "Cl to 1 W; B to 3 W; H to 1 W; Cl to 2 W"}, "after": {"eV_against_the_top_on_the_structures_mesh": -0.37, "parting_B2–H3_Å": 2.74, "bonded": "Cl to 1 W; B to 3 W; H to 2 W; Cl to 2 W"}}, "at_the_top": {"bonds_to_the_slab_Å": {"Cl1–W(s)": [2.77], "B2–W(s)": [2.21, 2.39, 2.52], "H3–W(s)": [1.79], "Cl4–W(s)": [2.6, 2.73]}, "own_bonds_Å": {"Cl1–B2": 1.84, "B2–Cl4": 1.95}, "bader_charge_e": -1.01, "bader_charges_e": {"Cl1": -0.65, "B2": 0.53, "H3": -0.28, "Cl4": -0.61}, "work_function_eV": {"clean": 5.02, "with_it": 4.8}, "d_band_centre_of_the_bonded_atoms_when_clean_eV": 0.0, "largest_move_of_a_slab_atom_Å": 0.09, "wavenumbers_cm-1": "803i 68 88 119 145 179 253 322 479 510 669 1715", "structure_Å": "Cl1 0.00 0.00 2.82; B2 1.20 -0.79 1.66; H3 3.02 -0.26 1.64; Cl4 1.76 -2.54 2.31; W(s) -0.41 0.02 0.08; W(s) 0.49 -2.58 0.03; W(s) 2.38 0.07 0.00; W(s) 3.29 -2.64 0.04"}}, "notes": ["No barrier was sought between the gas and its adsorbed state."], "run_times": ["a search for a fragment's poses with the learned potential PET-MAD (68 atoms): 303 s on 16 vCPUs (Intel Xeon).", "a search for a step's saddles with the learned potential PET-MAD (68 atoms): 239 s on 16 vCPUs (AMD EPYC).", "rev-vdW-DF2 search for a saddle and its ends in our DFT code, with the learned potential PET-MAD choosing the steps (68 atoms): 1,226 s on 16 vCPUs (Intel Xeon).", "rev-vdW-DF2 relaxation of a slab in our DFT code (64 atoms): 78 s on 16 vCPUs (Intel Xeon).", "rev-vdW-DF2 single point on a slab in our DFT code, with a search for lower electronic states, 3 runs (64 to 68 atoms): 35 to 388 s each on 16 vCPUs (AMD EPYC).", "r²SCAN+rVV10 single point on a slab in our DFT code, with a search for lower electronic states, 2 runs (64 to 68 atoms): 160 to 196 s each on 16 vCPUs (AMD EPYC, Intel Xeon).", "optB88-vdW single point on a slab in our DFT code, with a search for lower electronic states, 2 runs (64 to 68 atoms): 50 to 75 s each on 16 vCPUs (AMD EPYC).", "RPBE single point on a slab in our DFT code, with a search for lower electronic states, 2 runs (64 to 68 atoms): 36 to 71 s each on 16 vCPUs (AMD EPYC, Intel Xeon).", "searches for saddles and their ends with a learned potential, and not DFT (68 atoms): 15 s on one shared H100.", "rev-vdW-DF2 force constants of an adsorbate by finite differences in our DFT code (68 atoms): 743 s on 16 vCPUs (AMD EPYC)."]}